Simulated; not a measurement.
{"formula": "Sc3RhAg", "space_group": "Cmcm", "property": "electric field gradients and quadrupole couplings", "method": {"name": "r²SCAN", "program": "dft", "known_error": "In our tests on 74 crystals, none a known magnet or with a U, 83 quadrupole couplings lay typically 10% from the measured ones, but small ones can be far off, and in four salts with nearly degenerate d orbitals Fe's Mössbauer splittings were mostly 1.6 to 3 times too large."}, "notes": ["The gradients are for atoms at rest. Vzz is the tensor's principal value of largest size. A coupling is the size of eQVzz/h, for the isotope's tabulated quadrupole moment Q (Stone, IAEA, INDC(NDS)-0833, 2021). A site's number counts its element's sites in the structure's order.", "The gradients are those of the magnetic state, whose order, uneven filling of the orbitals or slight distortion can give a site a gradient or an asymmetry that the structure's symmetry forbids. Where it makes a site's atoms differ, the largest is given. An NQR line leaves out the hyperfine field of that order, which would split it.", "The remaining notes are on the crystal's structure and ground state.", "r²SCAN can give a metal moments that are too large, or that the real one lacks, and can choose the wrong order."], "caution": "Some of these results are doubtful; see the notes after them.", "values": {"sites": {"Sc1": {"Vzz_1e21_V_per_m2": 1.11, "asymmetry": 0.76, "Vzz_axis": "along b", "isotope": "45Sc", "quadrupole_coupling_size_MHz": 5.92, "highest_NQR_line_MHz": 1.19}, "Sc2": {"Vzz_1e21_V_per_m2": 0.91, "asymmetry": 0.0, "Vzz_axis": "along b", "isotope": "45Sc", "quadrupole_coupling_size_MHz": 4.85, "highest_NQR_line_MHz": 1.04}, "Sc3": {"Vzz_1e21_V_per_m2": 1.19, "asymmetry": 0.72, "Vzz_axis": "along b", "isotope": "45Sc", "quadrupole_coupling_size_MHz": 6.34, "highest_NQR_line_MHz": 1.28}, "Rh": {"Vzz_1e21_V_per_m2": -0.92, "asymmetry": 0.0}, "Ag": {"Vzz_1e21_V_per_m2": -2.63, "asymmetry": 0.0}}}, "structure": {"cell": {"a": 4.733, "b": 17.311, "c": 4.737}, "sites": [["Sc", "4c", 0, 0.064, 0.25], ["Sc", "4c", 0, 0.2499, 0.25], ["Sc", "4c", 0, 0.4362, 0.25], ["Rh", "4c", 0, 0.6577, 0.25], ["Ag", "4c", 0, 0.8444, 0.25]], "relaxed_in": "r²SCAN", "starting_structure": "a calculated one from the Alexandria database"}, "ground_state": {"method": "r²SCAN", "program": "dft", "energy_above_hull_meV_per_atom": 73, "magnetic_order": "ferromagnetic"}, "notes_on_the_results": {"notes": ["At Rh and Ag, a coarser mesh of k-points may change the gradient by up to a quarter, or by 0.04 × 10²¹ V/m² where it is small."]}, "run_times": {"this_property": ["r²SCAN single point with electric field gradients, 2 runs (10 atoms, spin-polarised): 47 s (1,080 k-points) and 65 s (2,240 k-points) on 16 vCPUs (AMD EPYC)."]}}